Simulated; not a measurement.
{"formula": "HfTa2Mn9", "space_group": "R-3m", "property": "plasma frequency and Fermi velocity", "method": {"name": "r²SCAN", "program": "The DFT code and BoltzTraP2 26.3.1", "known_error": "In our tests on 28 metals, its plasma frequencies missed the measured ones by 13% in the median and were mostly too high, most of all in the magnets Fe and FeSn, at 1.7 and 2.6 times the measured."}, "notes": ["BoltzTraP2 interpolated the bands from 1334 irreducible k-points. The sums over the Fermi surface are at 300 K, without spin–orbit coupling, averaged over magnetic domains. The plasma frequency is Drude's, unscreened. All electrons are taken to have one mean free path λ, which isn't calculated. Correlations that make electrons heavier are left out.", "These are the figures of the magnetic order that is given, and can change much with that order.", "The remaining notes are on the crystal's structure and ground state.", "r²SCAN can give a metal moments that are too large, or that the real one lacks, and can choose the wrong order.", "r²SCAN's large moments on Mn made several metals' volumes over 5% too large in our tests."], "caution": "The crystal's structure or ground state is in some doubt; see the notes after the results.", "values": {"plasma_frequency_eV": 1.14, "rms_fermi_velocity_1e5_m_per_s": 1.05, "resistivity_times_mean_free_path_1e-16_ohm_m2": 43.1, "lowest_plasma_frequency_eV": 1.08, "highest_plasma_frequency_eV": 1.17, "resistivity_times_mean_free_path_along_best_axis_1e-16_ohm_m2": 41.3, "resistivity_times_mean_free_path_along_worst_axis_1e-16_ohm_m2": 47.2}, "structure": {"cell": {"a": 4.994, "c": 24.101}, "sites": [["Hf", "3a", 0, 0, 0], ["Ta", "6c", 0, 0, 0.1417], ["Mn", "3b", 0, 0, 0.5], ["Mn", "6c", 0, 0, 0.3368], ["Mn", "18h", 0.1617, 0.8383, 0.2473]], "relaxed_in": "r²SCAN", "starting_structure": "a calculated one from the Alexandria database"}, "ground_state": {"method": "r²SCAN", "program": "dft", "energy_above_hull_meV_per_atom": 79, "magnetic_order": "antiferromagnetic"}, "notes_on_the_results": {"notes": ["The plasma frequency is 1.17 eV in the ab plane and 1.08 along c, with a root mean square of 1.14. On their own k-mesh, these sums have 0.65 states per eV and atom at the Fermi level.", "The resistivity times λ is 41.3 × 10⁻¹⁶ Ω m² in the ab plane and 47.2 along c, with a harmonic mean of 43.1.", "The remaining notes are on the crystal's structure and ground state.", "In its magnetic order, a distortion strains the crystal by up to 1.3% and shifts atoms by up to 0.08 Å, which is averaged out in the structure that is given."]}, "run_times": {"this_property": ["r²SCAN single point with band energies, 15 runs (24 atoms, 270 k-points, spin-polarised): from 72 s (bands at 69 k-points) to 3.4 min (bands at 266 k-points) on 16 vCPUs, summing to 41 min.", "BoltzTraP2, band interpolation and Boltzmann transport, 4 runs (24 atoms, 26 bands): from 6 s (69 irreducible k-points) to 13 s (1,334 irreducible k-points) on 4 vCPUs (Intel Xeon), summing to 36 s.", "Together these used 11 vCPU-hours."]}}